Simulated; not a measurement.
{"formula": "HfMoP", "space_group": "P-62m", "property": "electron–phonon coupling and superconductivity", "method": {"name": "Harmonic phonons and their coupling to the electrons by linear response in PBEsol, with spin–orbit coupling, and then the isotropic Eliashberg equations, with an assumed μ* of 0.13, the conventional value (arXiv:cond-mat/9604124), which we take at the phonons' root mean square energy", "program": "dft", "known_error": "In our tests on 11 heavy superconductors it gave 0.4 to 3.4 times the measured transition temperatures, and typically 0.8 times."}, "notes": ["The mesh of phonons stands for a supercell 14 Å wide. The electrons' smearing of 0.4 eV, with which the phonons were calculated, can hide a weak charge-density wave. For the sums over the Fermi surface, the phonons and their coupling were interpolated onto a much denser mesh.", "A transition temperature of zero means that none was found down to 0.1 K.", "It's in PBEsol since we don't run r²SCAN's linear response with spin–orbit coupling."], "caution": "Some of these results are doubtful; see the notes after them.", "values": {"electron_phonon_coupling_lambda": 0.24, "lambda_by_the_element_that_moves": {"Hf": 0.1, "Mo": 0.09, "P": 0.05}, "three_lowest_branches_share_of_lambda_percent": 16, "most_strongly_coupled_share_of_the_zone_that_gives_half_of_lambda_percent": 26, "superconducting_temperature_K": 0.0, "superconducting_temperature_at_other_mu_star_K": {"0.10": 0, "0.16": 0}, "superconducting_temperature_anisotropic_K": 0.0, "sommerfeld_coefficient_with_phonon_enhancement_mJ_per_K2_per_mol_of_formula_units": 3.2, "states_of_both_spins_at_fermi_level_per_eV_per_atom": 0.36, "plasma_energy_eV": 2.4, "root_mean_square_fermi_speed_1e6_m_per_s": 0.3, "coupling_weighted_logarithmic_mean_phonon_energy_meV": 21, "coupling_weighted_root_mean_square_phonon_energy_meV": 26, "lambda_times_mean_square_phonon_energy_meV2": 170, "phonon_energy_below_which_half_of_lambda_lies_meV": 22, "highest_phonon_energy_meV": 58}, "structure": {"cell": {"a": 6.903, "c": 3.405}, "sites": [["Hf", "3f", 0.4027, 0, 0], ["Mo", "3g", 0.7471, 0, 0.5], ["P", "1a", 0, 0, 0], ["P", "2d", "1/3", "2/3", 0.5]], "relaxed_in": "r²SCAN", "starting_structure": "a calculated one from the Materials Project"}, "ground_state": {"method": "r²SCAN", "program": "dft", "energy_above_hull_meV_per_atom": 0, "magnetic_order": "none"}, "notes_on_the_results": {"notes": ["The values aren't for the structure given, but for the one to which it relaxes again in PBEsol without spin–orbit coupling, where its volume is 1.9% smaller.", "With an eighth of the points on the mesh for the Fermi surface, λ comes out within 1%. The full mesh's density of states is within 3% of the converged one. The phonons' own mesh wasn't refined."]}, "run_times": {"this_property": ["PBEsol single point, 2 runs (9 atoms): 7 s (112 k-points) and 13 s (735 k-points) on 4 vCPUs (AMD EPYC).", "PBEsol relaxation (9 atoms, 396 k-points, 6 steps): 20 s on 4 vCPUs (AMD EPYC).", "PBEsol+SOC DFPT electron–phonon coupling with its ground state, Boltzmann resistivity and Eliashberg equations (9 atoms, 128 k-points, 16-point q-mesh, 3,456-point fine k- and q-mesh): 24 min on 60 vCPUs (Intel Xeon).", "Together these used 24 vCPU-hours."]}}